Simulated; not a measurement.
{"formula": "Sc13In2", "space_group": "P-1", "property": "orbital make-up of the electronic states", "method": {"name": "r²SCAN, with Löwdin's projections of the states", "program": "our DFT code", "known_error": "In our tests on 61 crystals, our DFT code and VASP agreed within 0.05 eV on a centre and 1 point on a share nine times in ten, but another choice of orbitals often changes a share by 10 to 60% of itself, and typically moves a centre by 0.1 eV, or by 0.3 for an early metal's d and 0.7 for a metal's p."}, "notes": ["Our DFT code projects the states on free atoms' orbitals, made orthogonal by Löwdin's method, and our own script averages over energy, so counts and shares are approximate.", "A shell's centre is the mean energy of the middle 80% of its filled states, over all its element's atoms, and its marks are the means around their 10% and 90% points. Its count includes its share of the bonds, so a formally empty shell has one too.", "Energies are from the Fermi level, and states are counted down to −17 eV. A shell may have gaps between its marks, so its centre is a mean and needn't be a level. Weight in a distant band can pull a mark far out, and the centre too.", "Densities of states are of both spins, and are converged to about 5%, except beside narrow peaks and in dips. Those at the Fermi level are averaged over about 0.1 eV, so beside a steep edge they take in its tail.", "The rest of the states lies in shells that aren't named, such as most elements' outer s, or in no orbital, as between the atoms. Most metals' empty p shells aren't projected on, so their neighbours' counts and shares take in part of that weight.", "The d shell of Sc is wide enough to take in part of the neighbours' states, so its weight in the filled states and at the Fermi level can be too high.", "These states are calculated without spin–orbit coupling, which would split In 5p.", "The remaining notes are on the crystal's structure and ground state.", "r²SCAN can give a metal moments that are too large, or that the real one lacks, and can choose the wrong order."], "structure": {"cell": {"a": 6.233, "b": 7.962, "c": 8.177, "alpha": 66.77, "beta": 78.9, "gamma": 82.69}, "sites": [["Sc", "1a", 0, 0, 0], ["Sc", "2i", 0.1205, 0.4804, 0.7542], ["Sc", "2i", 0.2002, 0.2196, 0.1595], ["Sc", "2i", 0.2624, 0.939, 0.5835], ["Sc", "2i", 0.3165, 0.6608, 0.9743], ["Sc", "2i", 0.3741, 0.4116, 0.3904], ["Sc", "2i", 0.477, 0.1426, 0.7962], ["In", "2i", 0.063, 0.7653, 0.3815]], "relaxed_in": "r²SCAN", "starting_structure": "a calculated one from the Alexandria database"}, "values": {"filled_shells": {"Sc 3d": {"electrons_per_atom": 1.8, "centre_eV": -0.9, "lower_mark_eV": -2.4, "upper_mark_eV": -0.2}, "In 5s": {"electrons_per_atom": 1.3, "centre_eV": -5.87, "lower_mark_eV": -6.8, "upper_mark_eV": -3.0}, "In 5p": {"electrons_per_atom": 2.9, "centre_eV": -1.97, "lower_mark_eV": -3.6, "upper_mark_eV": -0.5}}, "states_at_the_fermi_level_per_eV_per_atom": 0.96, "mean_states_per_eV_per_atom_in_ranges_from_the_fermi_level": {"−1.5 to 0 eV": 1.1, "−0.3 to 0 eV": 1.11, "0 to 0.3 eV": 1.12, "0 to 1.5 eV": 1.4}, "shares_at_the_fermi_level_percent": {"Sc 3d": 82, "In 5p": 4, "the rest": 14}, "states_at_the_fermi_level_per_eV_per_atom_of_its_element": {"Sc 3d": 0.91, "In 5s": 0.015, "In 5p": 0.29}}, "ground_state": {"method": "r²SCAN", "program": "our DFT code", "energy_above_hull_meV_per_atom": 77, "magnetic_order": "ferromagnetic"}, "notes_on_the_results": {"notes": ["Within 1.5 eV of the Fermi level the density of states, per eV and atom and averaged over about 0.1 eV, is highest (1.69) at +1.05 eV. Within 1.5 eV of the Fermi level it is lowest (0.67) at the lower end of that range."]}, "run_times": {"this_property": ["Our DFT code, r²SCAN single point with density of states (15 atoms, 150 k-points, 891-point k-mesh for the density of states, spin-polarised): 4.3 min on 16 vCPUs (AMD EPYC)."]}}